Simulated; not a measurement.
{"formula": "Cr5Si3", "space_group": "I4/mcm", "property": "relaxed structure and ground state", "method": {"name": "r²SCAN+D3", "program": "dft", "in_general": "The crystal is relaxed with density functional theory in a plane-wave PAW code, using r²SCAN+D3, with spin. That is r²SCAN, a meta-GGA functional, with the D3(BJ) correction for dispersion forces. DFT starts from a learned potential's guess (PET-MAD or PET-OMat) where that lies near the starting structure, and from the starting structure too where the guess goes far. A few collinear magnetic orders are tried wherever a moment survives, and the relaxation keeps the starting symmetry unless such an order lowers it. All this is at 0 K, for perfectly ordered crystals, without zero-point energy, spin–orbit coupling or a Hubbard U. D3 adds an attraction between pairs of atoms, whose strength goes by their elements and their numbers of neighbours. It is used with Becke–Johnson damping and without its three-body term. D4 has one, but its pair terms differ too, since they depend on charges and have other fitted numbers. In the binding between layers, chains or molecules, that difference outweighed the triples in about half of 38 crystals that we compared. For some elements the pairs' strength can change abruptly with the number of neighbours, which put steps of up to 75 meV per atom in the energies of their measured crystals as we scaled the cells. Such steps turned up with Cr, Mn, Fe, Co, Ni, Ge, Mo, Tc, Ru, Pd, In, Sn, W, Re, Tl and Pb, though seldom with some of them.", "caveats": ["In our tests, without D3, r²SCAN made most magnetic metals' net moments too large, a few by over half. A weak moment can be several times too large, and even a large one may not be real.", "r²SCAN puts the magnetic metals Cr, Fe and Co too low in energy beside many of their compounds, so one that has been made can seem unstable, most of all where that element is among its competing phases. In our tests, the formation energies of CoSb, Co₂P, Zr₂Co, HfCo₂, FeGe, FeSi and Cr₃Si lay about 0.1 to 0.2 eV per atom above measured ones, but those of Pt's alloys with Cr or Fe (CrPt₃, FePt, FePt₃ and Fe₃Pt) lay about as far below."]}, "notes": ["r²SCAN puts the magnetic metals Cr, Fe and Co too low in energy beside many of their compounds, so one that has been made can seem unstable, most of all where that element is among its competing phases. In our tests, the formation energies of CoSb, Co₂P, Zr₂Co, HfCo₂, FeGe, FeSi and Cr₃Si lay about 0.1 to 0.2 eV per atom above measured ones, but those of Pt's alloys with Cr or Fe (CrPt₃, FePt, FePt₃ and Fe₃Pt) lay about as far below.", "In our tests, without D3, r²SCAN made most magnetic metals' net moments too large, a few by over half. A weak moment can be several times too large, and even a large one may not be real.", "The dispersion term of r²SCAN+D3 can change abruptly with an atom's number of neighbours. As we scaled measured crystals' cells, this put steps of up to 53 meV per atom in the energies of some with Cr. We didn't check this crystal or its elements' references for such a step. One could make its cell and energy wrong."], "structure": {"cell": {"a": 9.133, "c": 4.6}, "sites": [["Cr", "4b", 0, 0.5, 0.25], ["Cr", "16k", 0.08, 0.2247, 0], ["Si", "4a", 0, 0, 0.25], ["Si", "8h", 0.1633, 0.6633, 0]], "relaxed_in": "r²SCAN+D3", "starting_structure": "a measured one from the Crystallography Open Database", "before_relaxation": {"space_group": "I4/mcm", "cell": {"a": 9.17, "c": 4.636}, "sites": [["Cr", "4b", 0, 0.5, 0.25], ["Cr", "16k", 0.075, 0.224, 0], ["Si", "4a", 0, 0, 0.25], ["Si", "8h", 0.165, 0.665, 0]]}}, "values": {"volume_Å3_per_atom": 11.99, "density_g_per_cm3": 5.96, "formation_energy_eV_per_atom": -0.241, "band_gap_eV": 0.0, "magnetic_order": "antiferromagnetic", "net_spin_moment_μB_per_formula_unit": 0.0, "largest_atomic_spin_moment_μB": 2.11}, "measured": ["Measured at an unlisted temperature: a = 9.170 Å and c = 4.636 Å (Dauben et al., Journal of Physical Chemistry 60, 443, 1956; COD 1527284). The relaxed volume is 1.6% smaller. In the measured cell, the relaxed fractional coordinates put every atom within 0.05 Å of its measured place."], "notes_on_the_results": {"notes": ["Relaxed Cr₅Si₃: space group I4/mcm, 16 atoms in the primitive cell, 11.99 Å³ per atom, 5.96 g/cm³", "Neighbours: Cr1 has 10 Cr (2 at 2.30 and 8 at 2.86 Å) and 4 Si at 2.40 Å. Cr2 has 6 Si at 2.41 to 2.63 Å and 7 Cr at 2.52 to 2.96 Å. Si1 has 2 Si at 2.30 Å and 8 Cr at 2.46 Å. Si2 has 10 Cr at 2.40 to 2.63 Å.", "Formation energy: −0.241 eV per atom, from antiferromagnetic bcc Cr (space group Im-3m) and Si (space group Fd-3m).", "Magnetism: antiferromagnetic, with no net moment. Spins are opposed in all of the Cr2–Cr2 pairs at 2.52 Å and in all at 2.72 Å. The moments within atomic spheres, whose radii are about 0.4 of each atom's shortest bond and so grow with it, are Cr2 ±2.11 and ±1.58 μB.", "This is the lowest state found from 93 collinear starts. On one structure close to the final one, rougher runs with fewer k-points give the states these energies in meV per magnetic atom, by the share of pairs that are opposed: this order (all of Cr2–Cr2 at 2.53 Å, all at 2.70 Å and half at 2.99 Å), −105; all of Cr2–Cr2 at 2.53 Å, all at 2.70 Å and all at 2.99 Å, −89; all of Cr2–Cr2 at 2.53 Å, half at 2.70 Å and half at 2.99 Å, −84; all of Cr1–Cr1 at 2.30 Å, none of Cr2–Cr2 at 2.53 Å, all at 2.70 Å and none at 2.99 Å, −43; parallel (0.5 to 0.9 μB on Cr), 0. With each relaxed and with the full k-points, this state lies 84 meV per magnetic atom below parallel spins. The list leaves out further states, from −59 up. The atoms that count as magnetic here are 4/5 of the Cr.", "This order strains the crystal by up to 0.4% and shifts atoms by up to 0.05 Å, which is averaged out in the structure above.", "Band gap (r²SCAN+D3): none, so it is a metal. The density of states at the Fermi level, averaged over about 0.1 eV, is 0.53 per eV per atom."]}, "run_times": {"this_calculation": ["r²SCAN+D3 single point, 23 runs (16 atoms): from 8 s (160 k-points, light settings) to 2.0 min (160 k-points, spin-polarised, light settings) on 4 vCPUs, summing to 15 min.", "r²SCAN+D3 single point, 26 runs (spin-polarised): from 10 s (16 atoms, 160 k-points, light settings) to 2.6 min (16 atoms, 480 k-points) on 16 vCPUs, summing to 17 min.", "r²SCAN+D3 relaxation, 19 runs (spin-polarised): from 17 s (16 atoms, 192 k-points, 7 steps) to 4.8 min (16 atoms, 256 k-points, 7 steps) on 16 vCPUs, summing to 22 min.", "r²SCAN+D3 single point, 6 runs (16 atoms, 160 k-points, spin-polarised, light settings): 86 s to 11 min each on 4 vCPUs, summing to 31 min.", "r²SCAN+D3 single point, 49 runs (spin-polarised, light settings): from 20 s (16 atoms, 160 k-points) to 16 min (32 atoms, 96 k-points) on 16 vCPUs, summing to 3.1 h.", "r²SCAN+D3 single point, with its SCF unconverged, 3 runs (16 atoms, 160 k-points, spin-polarised, light settings): 12 to 13 min each on 4 vCPUs (Intel Xeon), summing to 39 min.", "r²SCAN+D3 single point with band energies (32 atoms, 288 k-points, bands at 130 k-points, spin-polarised): 1.7 min on 16 vCPUs (AMD EPYC).", "s-dftd3, D3 dispersion energies at several volumes (16 atoms): 1 s on 4 vCPUs (AMD EPYC).", "Together these used 66 vCPU-hours."]}}